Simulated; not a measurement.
{"formula": "Sr2MgWO6", "space_group": "C2/m", "property": "effective masses", "method": {"name": "r²SCAN without spin–orbit coupling or phonons, as the bare bands' conductivity masses, averaged over each edge's carriers at 300 K", "program": "The DFT code and BoltzTraP2 26.3.1", "known_error": "In our tests against HSE06 with spin–orbit coupling, r²SCAN's mean masses were 8% off for the electrons of 12 semiconductors and 13% off for the holes of nine, which were mostly too light."}, "notes": ["A carrier's mass is the harmonic mean over directions.", "The distance to the next band is the least at one k-point, among the states within 0.1 eV of the edge.", "Spin–orbit coupling on its heavy atoms can change the masses markedly.", "Coordinates of k are in the reciprocal axes of the conventional cell.", "The remaining notes are on the crystal's structure and ground state.", "In a wide-gap oxide of Ti, V, Nb, Ta, Mo or W, the gap in r²SCAN is typically 0 to 15% below the measured edge of absorption, by our tests."], "caution": "Some of these results are doubtful; see the notes after them.", "structure": {"cell": {"a": 9.676, "b": 5.587, "c": 5.618, "beta": 125.43}, "sites": [["Sr", "4i", 0.2502, 0, 0.7478], ["Mg", "2a", 0, 0, 0], ["W", "2d", 0, 0.5, 0.5], ["O", "4i", 0.2593, 0, 0.2106], ["O", "8j", 0.0253, 0.2582, 0.2852]], "relaxed_in": "r²SCAN", "starting_structure": "a calculated one from the Alexandria database"}, "values": {"electron_mass_mₑ": 1.3, "electron_masses_by_direction_mₑ": {"along b": 1.1, "along c": 1.1, "normal to the bc plane": 2.5}, "electron_density_of_states_mass_mₑ": 2.6, "effective_density_of_conduction_states_at_300_K_per_cm3": 1e+20, "conduction_bottom_at": "zone-boundary point k = (1, 0, 0)", "distance_to_the_next_conduction_band_eV": 0.32, "hole_mass_mₑ": 2.2, "hole_masses_by_direction_mₑ": {"along b": 1.6, "along c": 1.7, "normal to the bc plane": 6.8}, "hole_density_of_states_mass_mₑ": 6.3, "effective_density_of_valence_states_at_300_K_per_cm3": 4e+20, "valence_top_at": "near k = (0.37, 0, 0)", "distance_to_the_next_valence_band_eV": 0.03}, "ground_state": {"method": "r²SCAN", "program": "dft", "energy_above_hull_meV_per_atom": 0, "magnetic_order": "none"}, "notes_on_the_results": {"notes": ["HSE06 puts the valence top near k = (0.5, 0, 0), so the holes' masses may differ from these."]}, "run_times": {"this_property": ["r²SCAN single point with band energies, 2 runs (10 atoms, 4×4×4 k-mesh): 6 s (bands at 1 k-point) and 15 s (bands at 121 k-points) on 4 vCPUs (AMD EPYC).", "r²SCAN single point with band energies, 4 runs (10 atoms, 4×4×4 k-mesh): from 7 s (bands at 261 k-points) to 9 s (bands at 320 k-points) on 16 vCPUs (AMD EPYC), summing to 33 s.", "BoltzTraP2, band interpolation and Boltzmann transport (10 atoms, 9 bands, 644 irreducible k-points): 11 s on 4 vCPUs (AMD EPYC).", "Together these used 11 vCPU-minutes."]}}